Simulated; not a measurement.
{"formula": "Ba2MnI6", "space_group": "P2_1/c", "property": "magnetic ground state among collinear orders", "method": {"name": "r²SCAN+U+rVV10 (U = 1.7 eV on Mn)", "program": "dft", "known_error": "On oxides and halides with a U in our tests, it told rightly whether a magnet has a net moment or is an antiferromagnet in 158 of 184, missed measured ordered moments by 0.3 μB on average, and gave an order to 10 of 11 that really have none. Its competing phases and elements may have used any of our builds. Put on one zero, their energies agreed within 0.13 meV per atom in nine of ten, but about one magnetic run in fifty ended in another state."}, "notes": ["The moments are spins alone, and a site's is that within a sphere whose radius is about 0.4 of its atom's shortest bond.", "The values with spin–orbit coupling rest on a further run, with no atom moved and the spins started along c. All the others leave it out.", "In our tests on five chlorides and bromides, the gap in r²SCAN with a U was up to 1.5 eV too narrow.", "With spin–orbit coupling a gap in r²SCAN+U+rVV10 is usually too narrow, so it needn't be nearer the real one than the gap without."], "caution": "Some of these results are doubtful; see the notes after them.", "structure": {"cell": {"a": 7.507, "b": 8.805, "c": 13.117, "beta": 124.05}, "sites": [["Ba", "4e", 0.29, 0.1099, 0.7448], ["Mn", "2a", 0, 0, 0], ["I", "4e", 0.1512, 0.019, 0.2542], ["I", "4e", 0.2126, 0.6971, 0.0503], ["I", "4e", 0.3781, 0.1701, 0.0506]], "relaxed_in": "r²SCAN+U+rVV10 (U = 1.7 eV on Mn)", "starting_structure": "a calculated one from the Alexandria database"}, "values": {"magnetic_order": "antiferromagnetic", "kind_of_order_is_decided_in_this_method": true, "net_moment_μB_per_formula_unit": 0.0, "site_moments_μB": {"Mn": [4.61, -4.61]}, "with_spin_orbit": {"sizes_of_spin_moments_μB": {"Mn": 4.61}}, "without_it_on_the_same_k_points": {"sizes_of_spin_moments_μB": {"Mn": 4.61}}, "list_of_orders": [{"order": "the ground state's order (spins opposed in none of the Mn–Mn pairs at 7.51 Å and all at 7.90 Å)", "energy_meV_per_magnetic_atom": -1.0}, {"order": "spins opposed in all of the Mn–Mn pairs at 7.51 Å and half at 7.90 Å", "energy_meV_per_magnetic_atom": -0.7}, {"order": "spins opposed in none of the Mn–Mn pairs at 7.51 Å and half at 7.90 Å", "energy_meV_per_magnetic_atom": -0.7}, {"order": "spins opposed in all of the Mn–Mn pairs at 7.51 Å and none at 7.90 Å", "energy_meV_per_magnetic_atom": -0.5}, {"order": "parallel spins", "energy_meV_per_magnetic_atom": 0}]}, "ground_state": {"method": "r²SCAN+U+rVV10", "program": "dft", "energy_above_hull_meV_per_atom": 3}, "notes_on_the_results": {"notes": ["By their coarse meshes of k-points, the list's energies can be several meV off.", "Spins are parallel out to 7.51 Å, and opposed in all of the Mn–Mn pairs at 7.90 Å and in all at 7.98 Å. The spins form alternating (001) layers, 5.4 Å apart. With its spins parallel, the net moment is 5.00 μB per formula unit, which counts the spin outside the spheres too. The spins lie 7.5 Å or more apart and hardly couple, so they would be paramagnetic at all but the lowest temperatures.", "This is the lowest state found from six collinear starts. The list's distances and energies, per Mn, are from rougher runs with fewer k-points, on the structure relaxed from parallel spins. With the full k-points, and relaxed only where that promised a gain, this state lies 1.0 meV per Mn below parallel spins. Relaxing this order promised next to no gain, so its structure is the one to which the parallel start relaxed. The list leaves out further states, from −0.5 up.", "The ground state's band edges weren't searched for again with spin–orbit coupling, so its gap with that may be too wide."]}}